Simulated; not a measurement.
{"formula": "C6N3S2F8", "space_group": "P-1", "property": "orbital make-up of the electronic states", "method": {"name": "r²SCAN+rVV10, with Löwdin's projections of the states", "program": "our DFT code", "known_error": "In our tests on 61 crystals, our DFT code and VASP agreed within 0.05 eV on a centre and 1 point on a share nine times in ten, but another choice of orbitals often changes a share by 10 to 60% of itself, and typically moves a centre by 0.1 eV, or by 0.3 for an early metal's d and 0.7 for a metal's p."}, "notes": ["Our DFT code projects the states on free atoms' orbitals, made orthogonal by Löwdin's method, and our own script averages over energy, so counts and shares are approximate.", "A shell's centre is the mean energy of the middle 80% of its filled states, over all its element's atoms, and its marks are the means around their 10% and 90% points. Its count includes its share of the bonds, so a formally empty shell has one too.", "Energies are from the valence-band top, and states are counted down to −12 eV. A shell may have gaps between its marks, so its centre is a mean and needn't be a level. Weight in a distant band can pull a mark far out, and the centre too.", "The shares of the highest filled and the lowest empty state are means over any states that are degenerate with them. Those within 0.3 eV can differ, since a flatter band nearby can outweigh that state.", "The rest of the states lies in shells that aren't named, such as most elements' outer s, or in no orbital, as between the atoms."], "caution": "Some of these results are doubtful; see the notes after them.", "structure": {"cell": {"a": 5.704, "b": 7.995, "c": 11.453, "alpha": 111.59, "beta": 99.37, "gamma": 91.15}, "sites": [["C", "2i", 0.0542, 0.1297, 0.2114], ["C", "2i", 0.1784, 0.2577, 0.4464], ["C", "2i", 0.219, 0.1094, 0.3187], ["C", "2i", 0.2945, 0.3956, 0.6972], ["C", "2i", 0.3282, 0.2467, 0.5688], ["C", "2i", 0.4262, 0.3566, 0.8098], ["N", "2i", 0.0778, 0.8468, 0.8672], ["N", "2i", 0.3017, 0.2727, 0.8634], ["N", "2i", 0.3435, 0.5909, 0.1525], ["S", "2i", 0.214, 0.6555, 0.0403], ["S", "2i", 0.4609, 0.2278, 0.978], ["F", "2i", 0.0552, 0.7617, 0.5512], ["F", "2i", 0.0601, 0.4003, 0.7008], ["F", "2i", 0.1742, 0.9453, 0.3209], ["F", "2i", 0.2312, 0.4192, 0.4413], ["F", "2i", 0.2692, 0.0853, 0.5735], ["F", "2i", 0.3792, 0.5566, 0.7005], ["F", "2i", 0.4452, 0.1263, 0.3024], ["F", "2i", 0.4403, 0.7424, 0.4399]], "relaxed_in": "r²SCAN+rVV10", "starting_structure": "a measured one from the Crystallography Open Database"}, "values": {"filled_shells": {"C 2p": {"electrons_per_atom": 1.7, "centre_eV": -8.23, "lower_mark_eV": -11.6, "upper_mark_eV": -4.1}, "N 2p": {"electrons_per_atom": 3.3, "centre_eV": -4.99, "lower_mark_eV": -7.9, "upper_mark_eV": -2.8}, "S 3p": {"electrons_per_atom": 3.5, "centre_eV": -4.74, "lower_mark_eV": -9.0, "upper_mark_eV": -1.4}, "F 2p": {"electrons_per_atom": 5.1, "centre_eV": -7.53, "lower_mark_eV": -11.0, "upper_mark_eV": -5.5}}, "shares_within_0.3_eV_of_the_valence_band_top_percent": {"S 3p": 65, "N 2p": 32, "the rest": 2}, "shares_within_0.3_eV_of_the_conduction_band_bottom_percent": {"S 3p": 57, "N 2p": 39, "C 2p": 1, "the rest": 3}, "shares_of_the_highest_filled_state_percent": {"S 3p": 66, "N 2p": 31, "the rest": 2}, "shares_of_the_lowest_empty_state_percent": {"S 3p": 57, "N 2p": 39, "C 2p": 1, "the rest": 3}}, "ground_state": {"method": "r²SCAN+rVV10", "program": "our DFT code", "energy_above_hull_meV_per_atom": 307, "magnetic_order": "none"}, "notes_on_the_results": {"notes": ["What a shell has below the lowest energy that is counted, as in the 2s bands of N, O and F, is left out, so its count can be short. That limit may run through a band here, so the marks and centres of C 2p and F 2p may depend on it.", "The remaining notes are on the crystal's structure and ground state.", "Its volume ends 7% smaller than in the measured structure from which it began. The calculation leaves out thermal and zero-point expansion.", "In our tests on crystals of molecules, so narrow a gap in r²SCAN+rVV10 was typically 25 to 40% narrower than HSE06's, which may itself be too narrow."]}, "run_times": {"this_property": ["Our DFT code, r²SCAN+rVV10 single point with density of states (38 atoms, 60 k-points, 480-point k-mesh for the density of states): 3.5 min on 16 vCPUs (Intel Xeon)."]}}